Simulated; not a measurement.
{"formula": "Ba3Sn2O7", "space_group": "Cmmm", "property": "large polarons", "method": {"name": "r²SCAN+rVV10, by Fröhlich's model and Feynman's solution of it, from the band masses, the Born charges and the vibrations at Γ, with the response to a field in r²SCAN", "program": "dft", "known_error": "In our tests on six simple semiconductors and halides, the electrons' coupling lay within 20% of the value that follows from measurements in five (listed by Devreese, arXiv:cond-mat/0004497) and was half of it in CuCl (whose measured phonon we took from memory), and holes, edges of d or f bands and compounds of Pb, Bi or Po weren't tested."}, "notes": ["Spin–orbit coupling is left out. Where an edge is made of the levels of Sn, other than s levels, it can change that carrier's mass severalfold, and the other values change with the mass.", "Masses are in electron masses, at the polar phonons' energy from each band edge, and α is the Fröhlich coupling. The model leaves out short-range forces, which can trap a carrier whatever its α.", "Here k is in the reciprocal vectors of the cell that is given.", "The remaining notes are on the crystal's structure and ground state.", "The gap in r²SCAN+rVV10 is typically 20 to 30% too narrow, by our tests."], "caution": "The crystal's structure or ground state is in some doubt; see the notes after the results.", "values": {"electron_frohlich_coupling": 1.86, "electron_polaron_binding_meV": 97, "electron_polaron_mass_m_e": 0.48, "hole_frohlich_coupling": null, "hole_polaron_binding_meV": null, "hole_polaron_mass_m_e": null, "mean_longitudinal_polar_phonon_meV": 51}, "structure": {"cell": {"a": 4.158, "b": 21.885, "c": 4.052}, "sites": [["Ba", "2a", 0, 0, 0], ["Ba", "4i", 0, 0.1825, 0], ["Sn", "4j", 0, 0.4049, 0.5], ["O", "2c", 0.5, 0, 0.5], ["O", "4i", 0, 0.4058, 0], ["O", "4j", 0, 0.0937, 0.5], ["O", "4j", 0, 0.3114, 0.5]], "relaxed_in": "r²SCAN+rVV10", "starting_structure": "a calculated one from the Alexandria database"}, "ground_state": {"method": "r²SCAN+rVV10", "program": "dft", "energy_above_hull_meV_per_atom": 81, "magnetic_order": "none"}, "notes_on_the_results": {"notes": ["ε∞ is 4.14 and ε₀ is 20.5, and 1/ε∞ − 1/ε₀, as a mean over directions, is 0.191. The longitudinal polar modes that screen most lie between 19 and 91 meV. One mean stands for them only roughly.", "Electrons, at Γ: the conductivity mass is 0.34, and α uses ⟨√m⟩² = 0.33. Summed over the polar modes, α is 1.86, and with a mean phonon of 51 meV the length √(ħ/2mω) is 15.0 Å. The polaron is bound by 97.3 meV, and its mass is 0.48.", "Holes, at the zone-boundary point k = (0.5, 0.5, 0.5): the conductivity mass is 2.2, and α uses ⟨√m⟩² = 2.2. Summed over the polar modes, α is 4.78, and with a mean phonon of 51 meV the length √(ħ/2mω) is 5.9 Å. The polaron is bound by 260 meV, and its mass is 13. With the band's anisotropy, the coupling adds to the polaron's mass, to first order, as α = 6.86 would in a round band. By direction and band, the masses run from about 0.59 to 14 or more, so one mass stands for them only roughly. The polaron's mass is unsure, since at so strong a coupling it rises steeply with any error in α, and the carrier may trap itself. Another valley at Γ, 0.11 eV further from the gap, is left out. None of these numbers for the holes counts as a value, since in some directions their band turns back short of the energy at which its mass is fitted, so that the fitted masses jump from one direction to the next.", "Each band within 0.12 eV of an edge is calculated out to 0.4 Å⁻¹ from it, and interpolated smoothly between the calculated directions. The conductivity mass is from the carriers' mean squared speed in those bands, by Boltzmann's weights. Their kT is set to two fifths of the phonons' energy, so that a parabolic band's current would be carried at that energy.", "For the coupling and the range of masses, a band is taken as a parabola in each direction, which understates α and the polaron's mass where it flattens further out. Where it doesn't reach the phonons' energy, the parabola is fitted where it comes nearest to that, and is rough. In the coupling, a split-off band counts by its Boltzmann factor at 300 K, or is left out if it's over 0.04 eV away and flat in some direction. A polaron's mass is the conductivity mass times the factor that Feynman's whole solution gives for the ellipsoid that best fits its band.", "The remaining notes are on the crystal's structure and ground state.", "The crystal lies 81 meV per atom above another structure of this formula, one from the Materials Project in space group I4/mmm."]}, "run_times": {"this_property": ["r²SCAN+rVV10 finite-difference Γ-point phonons with their ground state (12 atoms, 80 k-points): 58 s on 16 vCPUs (Intel Xeon).", "r²SCAN DFPT permittivity and Born charges with their ground state (12 atoms, 80 k-points, further k-points of its own for the field's response): 15 s on 16 vCPUs (AMD EPYC).", "r²SCAN+rVV10 single point with band energies, 4 runs (12 atoms, 60 k-points): from 11 s (bands at 11 k-points) to 17 s (bands at 56 k-points) on 4 vCPUs (Intel Xeon), summing to 52 s.", "r²SCAN+rVV10 single point with band energies (12 atoms, 60 k-points, bands at 91 k-points): 12 s on 16 vCPUs (Intel Xeon).", "Together these used 26 vCPU-minutes."]}}